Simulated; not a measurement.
{"formula": "CaMg3In4", "space_group": "P4/mmm", "property": "Bader charges", "method": {"name": "r²SCAN, with Bader's analysis of the density", "program": "our DFT code", "known_error": "In our tests on over 100 crystals, our DFT code's and VASP's mean charges of an element differed by 0.01 e in the median, and by about 0.3 e at most, in perchlorates, where our DFT code's match a calculation with all the electrons."}, "notes": ["Sites are numbered by element in the order of the structure's list, and are given only where an element's atoms differ by 0.05 e or more.", "A Bader charge is not an oxidation state: in a salt it's usually smaller, and in an alloy it also counts how the atoms share the space.", "Our own script averages the atoms' charges, and gives any maximum of the density on a bond between two like atoms of a non-metal or metalloid to those atoms.", "Electrons between the atoms, as in an electride, count as an atom's unless the density has a maximum there."], "structure": {"cell": {"a": 4.957, "c": 7.802}, "sites": [["Ca", "1a", 0, 0, 0], ["Mg", "1b", 0, 0, 0.5], ["Mg", "1c", 0.5, 0.5, 0], ["Mg", "1d", 0.5, 0.5, 0.5], ["In", "4i", 0, 0.5, 0.267]], "relaxed_in": "r²SCAN", "starting_structure": "a calculated one from the Alexandria database"}, "values": {"mean_charges_e": {"Ca": 1.28, "Mg": 1.41, "In": -1.38}, "charges_of_unlike_sites_e": {"Mg1": 1.5, "Mg2": 1.29, "Mg3": 1.44}, "mean_basin_volumes_Å3": {"Ca": 14.7, "Mg": 8.5, "In": 37.8}}, "ground_state": {"method": "r²SCAN", "program": "our DFT code", "energy_above_hull_meV_per_atom": 53, "magnetic_order": "none"}, "run_times": {"this_property": ["Our DFT code, r²SCAN single point with Bader charges (8 atoms, 490 k-points): 20 s on 4 vCPUs (AMD EPYC)."]}}